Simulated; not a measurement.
{"formula": "TlPt2S3", "space_group": "P-3m1", "property": "lattice thermal conductivity", "of": {"temperature_K": 600}, "method": {"name": "the phonons' Boltzmann equation with three-phonon, four-phonon and isotope scattering, and wave-like tunnelling between branches, on forces from r²SCAN", "program": "The DFT code, phono3py 4.13 and FourPhonon 1.3, with our own scripts for the force constants", "known_error": "In our test of r²SCAN near 300 K on 44 crystals that are bonded in three dimensions, it lay typically 13% above single crystals' measured values and 50% above polycrystals', and one in ten was off by a factor of 2."}, "notes": ["The crystal is taken as perfectly ordered, and any mixing of its elements on one kind of site, as in a solid solution, would usually lower the conductivity, and greatly if their masses differ widely.", "The conductivity is a mean over directions, for the perfect lattice as it is at 0 K, whether or not that survives to this temperature.", "The force constants were fitted to the forces in 90 randomly displaced supercells, with Born charges found by perturbation theory with r²SCAN.", "The strongest bonds set the cubic forces' share, which says little of a loosely held atom.", "The carriers' medians are weighted by the heat that each mode carries, and that of the free path needn't be the product of the other two. These medians follow whichever modes still carry the heat, so more scattering can raise them.", "The carriers' speed along a direction is only its part that way, and the figures that name no direction are of the mean.", "Branches are counted from the lowest at each wavevector.", "The phonons' mesh has 729 wavevectors, and a listed mode's share of the heat is that of all its equivalent wavevectors together. The modes nearest Γ also stand for the longer waves that the mesh misses, so their shares, and those of the lowest frequencies, depend on the mesh. The four-phonon rates are sampled at random, so the lifetime and share of a mode that is scattered mostly that way can be far off.", "Tunnelling between branches is in the conductivity, and is left out of the shares of the heat and of the medians.", "An element's sites are numbered in the order in which the structure lists them.", "Wavevectors q are in the reciprocal axes of the conventional cell.", "The vibrations are calculated without spin–orbit coupling, which can shift them with such heavy atoms."], "caution": "The crystal's structure or ground state is in some doubt; see the notes after the results.", "values": {"conductivity_W_per_m_K": 1.1, "conductivity_by_axis_W_per_m_K": {"a": 1.5, "b": 1.5, "c": 0.18}, "isotopically_pure_conductivity_W_per_m_K": 1.1, "conductivity_in_100_nm_grains_W_per_m_K": 0.93, "conductivity_by_axis_within_one_100_nm_grain_W_per_m_K": {"a": 1.3, "b": 1.3, "c": 0.15}, "frequency_below_which_heat_is_carried_in_100_nm_grains_cm-1": {"50%": 75, "90%": 169}, "percent_of_heat_by_the_lowest_three_branches_in_100_nm_grains": 41, "lattice_thermal_diffusivity_mm2_per_s": 0.59, "isochoric_heat_capacity_MJ_per_m3_K": 1.81, "heat_carriers": {"median_free_path_nm": 7.7, "median_speed_km_per_s": 1.5, "median_lifetime_ps": 5.6, "percent_of_heat_capacity_that_carries_half_the_heat": 2.5}, "heat_carriers_along_the_best_direction": {"median_speed_km_per_s": 1.3, "median_lifetime_ps": 5.4, "percent_of_heat_capacity_that_carries_half_the_heat": 1.6}, "heat_carriers_along_the_worst_direction": {"median_speed_km_per_s": 0.73, "median_lifetime_ps": 10, "percent_of_heat_capacity_that_carries_half_the_heat": 0.21}, "frequency_below_which_heat_is_carried_cm-1": {"50%": 51, "90%": 167}, "percent_of_heat_by_frequency_cm-1": {"0 to 20": 17, "20 to 40": 30, "40 to 60": 5, "60 to 80": 5, "80 to 100": 4, "100 to 120": 7, "120 to 140": 3, "140 to 160": 12, "160 to 180": 12, "over 180": 4}, "percent_of_heat_by_branch": {"1": 14, "2": 20, "3": 13, "4": 0, "5": 0, "6": 2, "7 to 36": 51}, "modes_that_carry_the_most_heat": [{"branch": 2, "at": "q = (1/9, 0, 0)", "equivalent_wavevectors": 6, "frequency_cm-1": 13, "speed_km_per_s": 2.1, "lifetime_ps": 62, "percent_of_heat": 6.4}, {"branch": 3, "at": "q = (1/9, 0, 0)", "equivalent_wavevectors": 6, "frequency_cm-1": 21, "speed_km_per_s": 3.3, "lifetime_ps": 19, "percent_of_heat": 4.9}, {"branch": 2, "at": "q = (1/9, 0, 1/9)", "equivalent_wavevectors": 6, "frequency_cm-1": 13, "speed_km_per_s": 1.8, "lifetime_ps": 36, "percent_of_heat": 2.6}, {"branch": 3, "at": "q = (0, 1/9, 1/9)", "equivalent_wavevectors": 6, "frequency_cm-1": 22, "speed_km_per_s": 2.9, "lifetime_ps": 11, "percent_of_heat": 2.1}, {"branch": 3, "at": "q = (1/9, 0, 1/9)", "equivalent_wavevectors": 6, "frequency_cm-1": 24, "speed_km_per_s": 2.9, "lifetime_ps": 9.2, "percent_of_heat": 1.7}, {"branch": 2, "at": "q = (1/9, 1/9, 1/9)", "equivalent_wavevectors": 12, "frequency_cm-1": 22, "speed_km_per_s": 1.8, "lifetime_ps": 12, "percent_of_heat": 1.5}, {"branch": 1, "at": "q = (1/9, 0, 0)", "equivalent_wavevectors": 6, "frequency_cm-1": 7, "speed_km_per_s": 1.3, "lifetime_ps": 31, "percent_of_heat": 1.2}, {"branch": 2, "at": "q = (0, 1/9, 1/9)", "equivalent_wavevectors": 6, "frequency_cm-1": 16, "speed_km_per_s": 1.9, "lifetime_ps": 10, "percent_of_heat": 0.9}], "heat_capacity_weighted_anharmonic_linewidth_percent_of_frequency": 3.9, "that_linewidth_without_four_phonon_scattering_percent": 2.5, "cubic_forces_at_classical_thermal_displacements_percent_of_harmonic": 22, "four_phonon_percent_of_heat_carrying_phonons_scattering": 20, "tunnelling_percent_of_conductivity": 15}, "structure": {"cell": {"a": 7.136, "c": 6.079}, "sites": [["Tl", "2d", "1/3", "2/3", 0.3736], ["Pt", "1a", 0, 0, 0], ["Pt", "3e", 0.5, 0, 0], ["S", "6i", 0.1698, 0.8302, 0.8075]], "relaxed_in": "r²SCAN", "starting_structure": "a calculated one from the Materials Project"}, "ground_state": {"method": "r²SCAN", "program": "dft", "energy_above_hull_meV_per_atom": 0, "magnetic_order": "none"}, "notes_on_the_results": {"notes": ["The conductivity would be 27% higher without four-phonon scattering, and 1% higher in the relaxation-time approximation.", "Our own correction for the longest sound waves, which phono3py's mesh samples poorly, gives 7% of the conductivity.", "The grains' walls are taken to scatter every phonon. The conductivity in grains includes 0.16 W/(m K) of tunnelling, which was calculated again with the walls' scattering added to the modes' widths. The values by axis within one grain include tunnelling.", "Tunnelling isn't calculated again for the mean values without four-phonon scattering and with one isotope of each element, but is held at 0.16 W/(m K).", "By the fitted force constants, the lowest optical mode at Γ is 44 cm⁻¹, moving the atoms mostly perpendicular to c, with 100% of its kinetic energy on Tl; and the lowest mode of the waves that double the cell, at A, is 23 cm⁻¹, moving the atoms mostly perpendicular to c, with 63% of its kinetic energy on Pt (48% on Pt2 and 15% on Pt1), 23% on Tl and 15% on S. Under 40 cm⁻¹ the fit can be off by tens of cm⁻¹, and can hide a weak instability. A mode can be low because its atoms are heavy, so these shares needn't show which atom is held most loosely.", "A separate calculation of its harmonic spectrum, by frozen waves, found no imaginary mode at its own wavevectors.", "The remaining notes are on the crystal's structure and ground state.", "Without spin–orbit coupling, a narrow gap in r²SCAN of a compound of Sb, Te, Hg or Tl can be too wide as well as too narrow."]}, "run_times": {"this_property": ["Drawing of randomly displaced supercells: 2 s on 4 vCPUs (AMD EPYC).", "r²SCAN single point, 88 runs: from 8 s (48 atoms, 6 k-points) to 36 s (60 atoms, 12 k-points) on 16 vCPUs (AMD EPYC), summing to 27 min.", "r²SCAN single point, 6 runs (36 atoms): from 24 s (2×2×2 k-mesh) to 33 s (9 k-points) on 4 vCPUs (AMD EPYC), summing to 2.8 min.", "r²SCAN DFPT permittivity and Born charges with their ground state (12 atoms, 5×5×5 k-mesh, 392-point k-mesh for the density and further k-points of its own for the field's response): 80 s on 16 vCPUs (AMD EPYC).", "phono3py and FourPhonon, phonon Boltzmann transport with three-phonon scattering and randomly sampled four-phonon processes, after a fit of force constants to given forces (12 atoms, 729 three-phonon q-points): 3.4 min on 16 vCPUs (AMD EPYC).", "Together these used 8.6 vCPU-hours."]}}